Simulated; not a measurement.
{"formula": "C26H26Cd2N4O10", "space_group": "P-1", "property": "electric field gradients and quadrupole couplings", "method": {"name": "r²SCAN+rVV10", "program": "dft", "known_error": "In our tests on 74 crystals, 83 quadrupole couplings of various elements lay typically 10% from the measured ones, and within 25% four times in five, though small ones can be far off."}, "notes": ["The gradients are for atoms at rest. Vzz is the tensor's principal value of largest size. A coupling is the size of eQVzz/h, for the isotope's tabulated quadrupole moment Q (Stone, IAEA, INDC(NDS)-0833, 2021). A site's number counts its element's sites in the structure's order.", "Our tests had no ²H, and no ¹⁴N in a molecule. Where water or a CH₃, NH₃ or NH₄ group turns, a measured coupling is an average, and can be far smaller.", "The remaining notes are on the crystal's structure and ground state.", "The gap in r²SCAN+rVV10 is typically 20 to 30% too narrow, by our tests."], "caution": "Some of these results are doubtful; see the notes after them.", "values": {"sites": {"N1": {"Vzz_1e21_V_per_m2": -4.45, "asymmetry": 0.12, "Vzz_axis": "at 85° to its shortest bond (to C)", "isotope": "14N", "quadrupole_coupling_size_MHz": 2.2, "highest_NQR_line_MHz": 1.72}, "N2": {"Vzz_1e21_V_per_m2": -4.74, "asymmetry": 0.56, "Vzz_axis": "at 52° to its shortest bond (to C)", "isotope": "14N", "quadrupole_coupling_size_MHz": 2.34, "highest_NQR_line_MHz": 2.09}, "H1": {"Vzz_1e21_V_per_m2": 2.69, "asymmetry": 0.03, "isotope": "2H", "quadrupole_coupling_size_MHz": 0.186, "highest_NQR_line_MHz": 0.141}, "H2": {"Vzz_1e21_V_per_m2": 2.87, "asymmetry": 0.12, "isotope": "2H", "quadrupole_coupling_size_MHz": 0.198, "highest_NQR_line_MHz": 0.154}, "H3": {"Vzz_1e21_V_per_m2": 2.71, "asymmetry": 0.03, "isotope": "2H", "quadrupole_coupling_size_MHz": 0.188, "highest_NQR_line_MHz": 0.142}, "H4": {"Vzz_1e21_V_per_m2": 2.94, "asymmetry": 0.1, "isotope": "2H", "quadrupole_coupling_size_MHz": 0.203, "highest_NQR_line_MHz": 0.157}, "H5": {"Vzz_1e21_V_per_m2": 2.88, "asymmetry": 0.04, "isotope": "2H", "quadrupole_coupling_size_MHz": 0.199, "highest_NQR_line_MHz": 0.151}, "H6": {"Vzz_1e21_V_per_m2": 2.6, "asymmetry": 0.06, "isotope": "2H", "quadrupole_coupling_size_MHz": 0.18, "highest_NQR_line_MHz": 0.138}, "H7": {"Vzz_1e21_V_per_m2": 2.67, "asymmetry": 0.08, "isotope": "2H", "quadrupole_coupling_size_MHz": 0.185, "highest_NQR_line_MHz": 0.142}, "H8": {"Vzz_1e21_V_per_m2": 2.97, "asymmetry": 0.08, "isotope": "2H", "quadrupole_coupling_size_MHz": 0.205, "highest_NQR_line_MHz": 0.158}, "H9": {"Vzz_1e21_V_per_m2": 2.9, "asymmetry": 0.06, "isotope": "2H", "quadrupole_coupling_size_MHz": 0.201, "highest_NQR_line_MHz": 0.154}, "H10": {"Vzz_1e21_V_per_m2": 2.88, "asymmetry": 0.04, "isotope": "2H", "quadrupole_coupling_size_MHz": 0.199, "highest_NQR_line_MHz": 0.152}, "H11": {"Vzz_1e21_V_per_m2": 3.69, "asymmetry": 0.1, "isotope": "2H", "quadrupole_coupling_size_MHz": 0.255, "highest_NQR_line_MHz": 0.197}, "H12": {"Vzz_1e21_V_per_m2": 2.88, "asymmetry": 0.05, "isotope": "2H", "quadrupole_coupling_size_MHz": 0.199, "highest_NQR_line_MHz": 0.152}, "H13": {"Vzz_1e21_V_per_m2": 3.28, "asymmetry": 0.13, "isotope": "2H", "quadrupole_coupling_size_MHz": 0.227, "highest_NQR_line_MHz": 0.178}, "Cd": {"Vzz_1e21_V_per_m2": -9.26, "asymmetry": 0.15}, "C1": {"Vzz_1e21_V_per_m2": -1.94, "asymmetry": 0.2}, "C2": {"Vzz_1e21_V_per_m2": 0.7, "asymmetry": 0.92}, "C3": {"Vzz_1e21_V_per_m2": -2.38, "asymmetry": 0.55}, "C4": {"Vzz_1e21_V_per_m2": 3.58, "asymmetry": 0.31}, "C5": {"Vzz_1e21_V_per_m2": -2.07, "asymmetry": 0.05}, "C6": {"Vzz_1e21_V_per_m2": 3.82, "asymmetry": 0.35}, "C7": {"Vzz_1e21_V_per_m2": 3.73, "asymmetry": 0.34}, "C8": {"Vzz_1e21_V_per_m2": 3.67, "asymmetry": 0.08}, "C9": {"Vzz_1e21_V_per_m2": 2.43, "asymmetry": 0.46}, "C10": {"Vzz_1e21_V_per_m2": 2.39, "asymmetry": 0.45}, "C11": {"Vzz_1e21_V_per_m2": 3.36, "asymmetry": 0.1}, "C12": {"Vzz_1e21_V_per_m2": 3.29, "asymmetry": 0.1}, "C13": {"Vzz_1e21_V_per_m2": 2.81, "asymmetry": 0.15}, "O1": {"Vzz_1e21_V_per_m2": -13.6, "asymmetry": 0.52, "isotope": "17O", "quadrupole_coupling_size_MHz": 8.4, "highest_NQR_line_MHz": 2.4}, "O2": {"Vzz_1e21_V_per_m2": -11.6, "asymmetry": 0.56, "isotope": "17O", "quadrupole_coupling_size_MHz": 7.21, "highest_NQR_line_MHz": 2.05}, "O3": {"Vzz_1e21_V_per_m2": -10.3, "asymmetry": 0.93, "isotope": "17O", "quadrupole_coupling_size_MHz": 6.4, "highest_NQR_line_MHz": 1.71}, "O4": {"Vzz_1e21_V_per_m2": -10.4, "asymmetry": 0.84, "isotope": "17O", "quadrupole_coupling_size_MHz": 6.43, "highest_NQR_line_MHz": 1.75}, "O5": {"Vzz_1e21_V_per_m2": -12.1, "asymmetry": 0.86, "isotope": "17O", "quadrupole_coupling_size_MHz": 7.5, "highest_NQR_line_MHz": 2.03}}}, "structure": {"cell": {"a": 8.297, "b": 9.079, "c": 10.054, "alpha": 70.39, "beta": 66.08, "gamma": 79.93}, "sites": [["N", "2i", 0.0456, 0.0111, 0.2219], ["N", "2i", 0.0869, 0.8155, 0.9172], ["H", "2i", 0.0659, 0.1561, 0.4814], ["H", "2i", 0.1272, 0.2463, 0.1197], ["H", "2i", 0.1213, 0.8629, 0.5493], ["H", "2i", 0.1067, 0.186, 0.7132], ["H", "2i", 0.1573, 0.5482, 0.5562], ["H", "2i", 0.2094, 0.8321, 0.2966], ["H", "2i", 0.2572, 0.0253, 0.2743], ["H", "2i", 0.2759, 0.9666, 0.8904], ["H", "2i", 0.4083, 0.901, 0.4535], ["H", "2i", 0.4769, 0.2063, 0.3404], ["H", "2i", 0.4806, 0.6689, 0.0632], ["H", "2i", 0.4952, 0.2224, 0.756], ["H", "2i", 0.4684, 0.3068, 0.1048], ["Cd", "2i", 0.176, 0.5874, 0.0474], ["C", "2i", 0.0408, 0.1605, 0.136], ["C", "2i", 0.0394, 0.923, 0.4829], ["C", "2i", 0.0867, 0.0639, 0.7744], ["C", "2i", 0.1522, 0.9447, 0.315], ["C", "2i", 0.1679, 0.9551, 0.8617], ["C", "2i", 0.2498, 0.459, 0.7997], ["C", "2i", 0.2462, 0.4548, 0.3067], ["C", "2i", 0.2543, 0.4514, 0.5532], ["C", "2i", 0.312, 0.3863, 0.4336], ["C", "2i", 0.3197, 0.3918, 0.6694], ["C", "2i", 0.4332, 0.2584, 0.4326], ["C", "2i", 0.4448, 0.2672, 0.6652], ["C", "2i", 0.4991, 0.1993, 0.548], ["O", "2i", 0.097, 0.5231, 0.8322], ["O", "2i", 0.1693, 0.5879, 0.2909], ["O", "2i", 0.273, 0.3756, 0.2155], ["O", "2i", 0.3458, 0.4505, 0.8734], ["O", "2i", 0.4341, 0.7177, 0.9828]], "relaxed_in": "r²SCAN+rVV10", "starting_structure": "a measured one from the Crystallography Open Database"}, "ground_state": {"method": "r²SCAN+rVV10", "program": "dft", "energy_above_hull_meV_per_atom": 151, "magnetic_order": "none"}, "notes_on_the_results": {"notes": ["By Löwdin's projections, N1's p orbital along the axis of Vzz holds 1.45 electrons, and the two across it 1.20 each on average; N2's p orbital along the axis of Vzz holds 1.55 electrons, and the two across it 1.23 each on average. These counts move charge from anions to cations, so they compare only between sites with like neighbours, and to about 0.03 electron. In our tests such counts followed large changes of a gradient, but not always those of about 10%.", "Where the asymmetry is near 1, Vzz's sign and axis say little.", "The remaining notes are on the crystal's structure and ground state.", "Its volume ends 6% smaller than in the measured structure from which it began. The calculation leaves out thermal and zero-point expansion."]}, "run_times": {"this_property": ["r²SCAN+rVV10 single point with electric field gradients (68 atoms, 72 k-points): 34 s on 16 vCPUs (AMD EPYC).", "r²SCAN+rVV10 single point (68 atoms, 72 k-points): 57 s on 16 vCPUs (AMD EPYC).", "Together these used 24 vCPU-minutes."]}}